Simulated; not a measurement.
{"formula": "Cs2SmYS4", "space_group": "P2/m", "property": "refractive index and optical absorption", "method": {"name": "r²SCAN+rVV10 by independent particles, moved to HSE06's gap, without excitons, local fields, phonons or spin–orbit coupling", "program": "our DFT code", "known_error": "We have no test with 4f electrons held in the core, and in our tests on 54 other crystals with direct gaps over 1.2 eV, it missed the refractive index measured below the gap by 3% on average."}, "notes": ["The 4f electrons of Sm are held in the core, so every transition from or to them is missing, and the real crystal can absorb light below these onsets.", "The onsets share the error of HSE06's gap. In our tests on six semiconductors with 4f electrons in the core, HSE06's gap was narrower than the measured one, mostly an edge of absorption, by 0.35 eV on average and by up to 0.6.", "The remaining notes are on the crystal's structure and ground state.", "Sm is calculated as trivalent, with its 4f electrons held in the core, so their moment and levels are left out. Its PAW file is pslibrary's, regenerated with an added f projector that was set by agreement with VASP.", "Sm's empty 4f level may really lie below the conduction band, and narrow the gap.", "The gap in r²SCAN+rVV10 is usually too narrow, unless a real 4f level lies inside it."], "structure": {"cell": {"a": 7.109, "b": 4.104, "c": 8.377, "beta": 106.42}, "sites": [["Cs", "1a", 0, 0, 0], ["Cs", "1e", 0.5, 0.5, 0], ["Sm", "1f", 0, 0.5, 0.5], ["Y", "1g", 0.5, 0, 0.5], ["S", "2m", 0.233, 0, 0.6856], ["S", "2n", 0.2765, 0.5, 0.3161]], "relaxed_in": "r²SCAN+rVV10", "starting_structure": "a calculated one from the Alexandria database"}, "values": {"refractive_index_at_long_wavelengths": 2.18, "electronic_permittivity": 4.73, "refractive_index_at_589_nm": 2.28, "refractive_index_at_589_nm_by_polarisation": {"perpendicular to the ab plane": 2.23, "along b": 2.3, "along a": 2.3}, "birefringence_at_long_wavelengths": 0.06, "birefringence_at_589_nm": 0.076, "abbe_number": 15, "onset_of_direct_absorption_at_1_per_μm_eV": 3.49, "onset_above_band_gap_eV": 0.48, "onset_of_direct_absorption_at_10_per_μm_eV": 3.69, "direct_absorption_at_589_nm_per_μm": 0, "efficiency_of_an_ideal_solar_cell_0.5_μm_thick_by_direct_absorption_percent": 1.3}, "ground_state": {"method": "r²SCAN+rVV10", "program": "our DFT code", "energy_above_hull_meV_per_atom": 5, "magnetic_order_without_4f_moments": "none"}, "notes_on_the_results": {"notes": ["Every transition is moved up by 0.60 eV, which makes the least direct gap 3.01 eV, as in HSE06. That is also its band gap.", "The transition across r²SCAN+rVV10's least direct gap, at Γ, is weak: its Kane energy 2|p|²/m is 0.03 eV, as a mean over polarisations. That is summed over the 2 transitions within about 0.03 eV of the lowest. The first transition at that point whose mean Kane energy is 1 eV or more lies 0.51 eV higher.", "Direct absorption that is under 1 per μm, but can still matter in a thick piece, begins at the least direct gap of 3.01 eV.", "The polarisations' onsets lie close together: their spread, from where one reaches 1 per μm to where all do, is 0.06 eV.", "Up to 10 eV, the mean ε₂, smoothed by 0.1 eV, has peaks of 5.2 at 4.5 eV and 8.9 at 7.6 eV.", "Sunlight (AM1.5G) offers 1.8 mA/cm² above the band gap of 3.01 eV, of which a film 500 nm thick on a mirror, with no reflection at its front, absorbs 0.5. With only the radiative loss of a perfect absorber with that gap, a film's efficiency would be 1.3%."]}, "run_times": {"this_property": ["Our DFT code, HSE06 single point with band energies (8 atoms, 50 k-points, bands at 7 k-points): 2.0 min on 16 vCPUs (Intel Xeon).", "Our DFT code, r²SCAN+rVV10 single point with independent-particle optics (8 atoms, 72 k-points, 84 bands, k·p interpolation between the k-points): 93 s on 4 vCPUs (Intel Xeon).", "Our DFT code, r²SCAN+rVV10 single point with independent-particle optics (8 atoms, 72 k-points, 1 k-point for the optics, 26 empty bands): 35 s on 4 vCPUs (Intel Xeon).", "Together these used 41 vCPU-minutes."]}}